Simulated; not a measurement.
{"formula": "Tl2Ce2TiS6", "space_group": "C2/m", "property": "band gap", "method": {"name": "HSE06, without phonons or spin–orbit coupling", "program": "dft", "known_error": "We have no test on such magnets, and in our tests on 44 magnetic insulators of 3d metals HSE06 missed the measured gap by 0.7 eV on average."}, "notes": ["HSE06's band edges were sought on its k-mesh, at points where the ground state's bands lie at or near their edges, and where its own levels pointed to a narrower gap. So a place that symmetry doesn't fix is usually taken from those bands, and is only rough.", "Spin–orbit coupling, which is left out, splits a partly filled f shell, and may change this gap markedly.", "Coordinates of k are in the reciprocal axes of the conventional cell.", "The remaining notes are on the crystal's structure and ground state.", "r²SCAN leaves the 4f electron of trivalent Ce at the Fermi level, which can make an insulator a metal. A partly filled 4f shell has several states in r²SCAN, and a calculation can end in one that is up to 0.1 eV per atom above the lowest.", "r²SCAN+rVV10 can choose the wrong magnetic order, or give one to a crystal that really has none."], "caution": "The crystal's structure or ground state is in some doubt; see the notes after the results.", "structure": {"cell": {"a": 6.938, "b": 11.842, "c": 7.644, "beta": 107.84}, "sites": [["Tl", "4g", 0, 0.1723, 0], ["Ce", "4h", 0, 0.334, 0.5], ["Ti", "2c", 0, 0, 0.5], ["S", "4i", 0.2222, 0, 0.2989], ["S", "8j", 0.2156, 0.1478, 0.6954]], "relaxed_in": "r²SCAN+rVV10", "starting_structure": "a calculated one from the Alexandria database"}, "values": {"band_gap_eV": 1.61, "gap_type": "indirect", "valence_top_at": "zone-boundary point k = (0, 0, 0.5)", "conduction_bottom_at": "near k = (0.23, 1, −0.5)", "least_direct_gap_eV": 1.77, "least_direct_gap_at": "zone-boundary point k = (0, 0, 0.5)", "band_gap_with_spin_orbit_eV": null}, "ground_state": {"method": "r²SCAN+rVV10", "program": "dft", "energy_above_hull_meV_per_atom": 85, "band_gap_eV": 0.12, "band_gap_with_spin_orbit_eV": 0.12, "magnetic_order": "antiferromagnetic", "kind_of_order_is_decided_in_this_method": false}, "notes_on_the_results": {"notes": ["HSE06 with spin–orbit coupling isn't set up here for magnets. The change that the coupling makes in r²SCAN+rVV10 would leave a gap of 1.61 eV, but what it does to this partly filled shell there needn't hold in HSE06.", "The remaining notes are on the crystal's structure and ground state.", "The magnetic order is undecided, since the states that were compared may fill their orbitals differently."]}, "run_times": {"this_property": ["HSE06 single point with band energies (11 atoms, 3×3×3 k-mesh, bands at 8 k-points, spin-polarised): 10 min on 16 vCPUs (Intel Xeon)."]}}